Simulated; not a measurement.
{"film": "amorphous In–Ga–Zn oxide (In:Ga:Zn = 3:1:2)", "defect": "one H in an oxygen vacancy", "method": "Plane-wave PAW DFT in VASP 6.6.1, with the potentials In_d, Ga_d_GW, Zn, O and H, at 450 eV, in a periodic amorphous cell of about 72 metal atoms, made self-consistent at the one k-point (¼, ¼, ¼). Each run begins with a rough one in PBEsol, which in a charged cell gives a BRMIX warning, as it starts from neutral atoms. Every run is a single point at a structure that r²SCAN relaxed in our DFT code, in a cell that a learned potential had quenched. A defect's structure is a minimum from a search about one site. It needn't be the lowest there, nor its charge the stable one. The cell has one defect for about 100 O, and a uniform background cancels any charge. Its O are matched to the perfect film's by the least movement, which also names any vacant site, and a distance from the defect is from the nearest of that site and its H. r²SCAN and LAK are meta-GGAs, and HSE06 is a screened hybrid. A quadrupole coupling, as NMR sees it, is C_Q = eQV_zz/h, where V_zz is the largest principal value in size of the electric field gradient at the nucleus, with the atoms at rest and no spin. η is that tensor's asymmetry, from 0 to 1, and near 1 the sign of C_Q means little. Q is 2.85783 for ²H, −25.58 for ¹⁷O, 772 for ¹¹⁵In, 107 for ⁷¹Ga and 122 for ⁶⁷Zn, in mb (Pyykkö, Mol. Phys. 116, 1328, 2018), the last good to 8%. The cores are frozen, so their polarisation is left out. The atoms described are any H, any hydroxyl's O, the nearest metal to any H on metal and, where electrons are trapped, the nearby metal or pair of metals whose spheres gain most s electrons in r²SCAN. Beside an H, those must also match the metals that hold the electrons in our DFT code. If that leaves no O or no metal, the most changed one is added, which is that within 4 Å whose 1s level the defect moves most, up or down. In, Ga and Zn count as bonded to O within 2.65, 2.35 and 2.5 Å, and to H within 2.45, 2.2 and 2.25, and H to O within 1.3.", "film's_making": "The film is modelled by 7 cubic, periodic and stoichiometric cells of 168 atoms, with no surface and no hydrogen of their own. A learned potential cooled each from a melt, at 10 K/ps from 1,900 to 700 K, at no pressure. 1 more of this film's cells was dropped for beginning to crystallise. r²SCAN relaxed the cells to zero pressure, though a cube keeps a shear stress of about 1 GPa, and aged them: it put a vacancy (neutral, and +2) or a proton at each O, or a hydride beside each metal atom, relaxed, undid that and relaxed again, and kept any form that was over 0.04 eV lower with no O–O or metal–metal bond. A wider search can still find lower ones. A sputtered or ALD film isn't made so, and its structure may differ.", "known_errors": "Against PySCF's r²SCAN with all electrons in 11 small molecules, the gradients at In, Ga and Zn were on average 10 to 12% too small with the usual potentials, and 2 to 4% with semicore ones, which free the next s and p shells. With either they were about 4% too small at O, and 3% too large at H. In four cells of amorphous InGaZnO₄, semicore potentials raised In's by 10%, Ga's by 9% and Zn's by 4%. No value here is corrected for that. In five defects' cells with the usual potentials, a cutoff of 600 eV or four k-points moved an element's in r²SCAN by under 1% on average. No larger cell was tried, and no second code has repeated a film.", "lab_check": "Against seven measured couplings of Zn, Ga and O in crystalline oxides and hydroxides, r²SCAN's median miss was 20%, which misses our bar of 15%, LAK's 20% and HSE06's 18%. r²SCAN's were 20 to 26% too small at three Ga, 43% at the one Zn, and up to 17% too large at three O. With semicore potentials, which we tried afterwards, its median miss was 18%. We found none at In or H, or in a film.", "series": "Quadrupole couplings: single H atoms in oxygen vacancies in amorphous In–Ga–Zn oxide (In:Ga:Zn = 3:1:2)", "cell": {"name": "cell 4, site 103", "atoms_with_no_defect": "In36 Ga12 Zn24 O96", "side_Å": 12.93, "film's_density_g/cm³": 6.19}, "charge": "−1", "hydrogen_is": "H on metal", "metals_about_the_vacant_site_in_the_perfect_film": "In3Zn", "atoms_within_4_Å_of_the_defect_or_described_below,_by_their_numbers_in_this_cell,_xyz_in_Å": "the vacant site: 2.53 1.08 -1.75; H 167: 0.00 0.00 0.00; In 5: 2.18 2.54 -1.06; In 30: 1.89 -0.35 0.48; In 9: -1.88 0.03 0.89; In 27: 4.46 0.51 -2.35; Zn 70: -0.15 -1.88 -1.30; In 19: 1.35 0.60 -3.86; O 125: -0.04 -0.30 -2.51; O 162: -1.83 -1.82 -0.10; O 85: -0.73 1.01 2.29; O 128: 3.35 0.28 -4.17; O 146: 1.73 -1.87 -0.94; O 119: 1.87 1.72 1.06; In 23: -1.18 1.49 -2.05; O 107: 1.33 -1.30 2.24; O 129: -0.03 2.85 -0.80; O 145: -2.74 1.34 -0.56; O 113: 3.97 3.14 0.21; O 148: 5.24 2.63 -2.43; In 20: 0.16 2.81 1.57; O 89: 0.08 2.16 -3.62; Ga 44: 0.08 -0.40 3.26; O 72: 4.40 -1.65 -1.70; O 108: 3.91 -0.07 1.12; O 158: -1.43 -1.62 2.68; O 120: 2.73 4.54 -1.87; O 90: 3.01 3.32 -4.52; O 160: 6.06 0.52 -0.89; Zn 57: 4.13 4.07 -3.21; Ga 43: 2.91 -2.80 -2.00; Zn 63: 5.17 -1.18 0.04; In 31: 5.90 2.56 -0.27", "about_this_form": ["A wider search in r²SCAN has since found a lower form at this site and charge.", "In r²SCAN this form's highest filled level lies over the conduction edge or within 0.3 eV of it, so in a larger cell the band may take its electrons.", "Its H is bonded as at charge +1, and metals nearby trap the two further electrons. Except in Ga-rich films with no In, such forms nearly always lie over their site's form at +1 in HSE06, even with the Fermi level at the conduction edge."], "nuclei": [{"nucleus": "²H of atom 167", "is": "an H on metal", "neighbours_(and_how_many_O_each_metal_has)": "In at 1.98 Å (4 O), In at 2.08 Å (5 O); nearest O at 2.53 and 2.58 Å", "C_Q_MHz": {"r²SCAN": 0.037, "LAK": 0.038, "HSE06": 0.038}, "η": {"r²SCAN": 0.13, "LAK": 0.14, "HSE06": 0.11}}, {"nucleus": "¹⁷O of atom 90", "is": "the most changed O within 4 Å", "neighbours_(and_how_many_O_each_metal_has)": "Zn at 1.89 Å (4 O), Zn at 1.91 Å (5 O), In at 2.10 Å (6 O)", "from_the_defect_Å": 3.59, "in_the_perfect_film": "Zn at 2.00 Å (5 O), Zn at 2.02 Å (5 O), In at 2.13 Å (6 O), In at 2.26 Å (5 O)", "moved_from_there_Å": 0.47, "in_the_perfect_film_in_r²SCAN": {"C_Q_MHz": 2.47, "η": 0.51}, "C_Q_MHz": {"r²SCAN": 3.54, "LAK": 3.29, "HSE06": 3.72}, "η": {"r²SCAN": 0.51, "LAK": 0.51, "HSE06": 0.55}}, {"nucleus": "¹¹⁵In of atom 30", "is": "the nearest metal to an H on metal", "neighbours": "O at 2.08, 2.09, 2.14 and 2.14 Å; H at 1.98 Å; nearest metal Zn at 3.11 Å", "from_the_defect_Å": 1.98, "in_the_perfect_film": "O at 2.12, 2.14, 2.17, 2.20, 2.26 and 2.34 Å; nearest metal Zn at 2.98 Å", "moved_from_there_Å": 0.4, "s_electrons_gained_in_r²SCAN": 0.06, "in_the_perfect_film_in_r²SCAN": {"C_Q_MHz": -162, "η": 0.39}, "C_Q_MHz": {"r²SCAN": -135, "LAK": -134, "HSE06": -144}, "η": {"r²SCAN": 0.49, "LAK": 0.51, "HSE06": 0.48}}, {"nucleus": "¹¹⁵In of atom 5", "is": "a metal with a share of the trapped electrons", "neighbours": "O at 2.23, 2.25, 2.28 and 2.30 Å; nearest metal Zn at 3.10 Å", "from_the_defect_Å": 1.66, "in_the_perfect_film": "O at 2.14, 2.15, 2.17, 2.19, 2.19 and 2.42 Å; nearest metal Zn at 2.96 Å", "moved_from_there_Å": 0.51, "s_electrons_gained_in_r²SCAN": 0.15, "in_the_perfect_film_in_r²SCAN": {"C_Q_MHz": 129, "η": 0.61}, "C_Q_MHz": {"r²SCAN": 78, "LAK": 87, "HSE06": 88}, "η": {"r²SCAN": 0.62, "LAK": 0.96, "HSE06": 0.73}}], "other_atoms_within_4_Å": {"columns": "the atom (and its neighbours), its distance from the defect in Å, C_Q in MHz in the perfect film in r²SCAN, the same here in r²SCAN, LAK and HSE06, and η here in r²SCAN", "rows": ["In 9 (5 O and 1 H, was 6 O) 2.08 -151 -174 -174 -183 0.89", "In 27 (5 O, was 6 O) 2.10 165 205 195 214 0.90", "Zn 70 (4 O) 2.29 33.8 -22.3 -22.5 -23.2 0.54", "In 19 (4 O, was 5 O) 2.46 -388 -292 -290 -311 0.81", "O 125 (In2Zn2, was In3Zn) 2.53 -2.10 2.76 2.68 2.90 0.11", "O 162 (In2Zn2) 2.58 0.91 -0.96 -0.87 -1.09 0.79", "O 85 (In2Ga) 2.60 5.08 5.09 4.79 5.29 0.24", "O 128 (In2Zn2) 2.68 -0.90 -3.09 -2.93 -3.35 0.67", "O 146 (InGaZn) 2.72 4.85 5.53 5.17 5.74 0.72", "O 119 (In4) 2.75 2.28 2.72 2.55 2.78 0.62", "In 23 (6 O) 2.79 -150 -175 -174 -183 0.53", "O 107 (In2Ga) 2.92 5.52 5.14 4.72 5.44 0.58", "O 129 (In4) 2.96 3.10 2.66 2.42 2.81 0.49", "O 145 (In4) 3.10 -1.60 -1.52 -1.43 -1.61 0.32", "O 113 (In3Zn) 3.19 -2.63 2.27 2.11 2.44 0.76", "O 148 (In2Zn2) 3.19 -1.28 -1.59 -1.49 -1.61 0.08", "In 20 (6 O) 3.22 205 174 173 182 0.64", "O 89 (In3) 3.27 5.50 4.26 3.92 4.50 0.72", "Ga 44 (5 O) 3.29 -13.1 10.8 10.8 11.1 0.68", "O 72 (In2GaZn) 3.30 2.61 3.18 3.08 3.25 0.63", "O 108 (In3Zn) 3.39 3.79 2.68 2.47 2.83 0.63", "O 158 (InGa2Zn2, was InGa2Zn) 3.44 4.27 3.22 3.06 3.35 0.41", "O 120 (InZn3) 3.48 2.25 2.44 2.37 2.50 0.18", "O 160 (In3Zn) 3.67 -2.79 -2.71 -2.57 -2.81 0.76", "Zn 57 (4 O, was 5 O) 3.70 13.5 -16.1 -16.3 -16.9 0.86", "Ga 43 (5 O) 3.90 -21.2 -20.0 -20.2 -20.9 0.81", "Zn 63 (5 O) 3.90 -20.5 -23.2 -23.5 -24.1 0.35", "In 31 (6 O) 3.97 -246 -264 -263 -278 0.09"]}, "run_times": ["r²SCAN ground state, with core levels and field gradients, in VASP, 2 runs (168 atoms): 785 to 1,009 s each on 16 vCPUs (AMD EPYC, Intel Xeon).", "LAK ground state, with core levels and field gradients, in VASP (168 atoms): 654 s on 16 vCPUs (Intel Xeon).", "HSE06 ground state, with core levels and field gradients, in VASP (168 atoms): 4,085 s on 16 vCPUs (Intel Xeon)."]}